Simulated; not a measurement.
{"formula": "MgInSn2", "space_group": "P4/mmm", "property": "electric field gradients and quadrupole couplings", "method": {"name": "r²SCAN", "program": "dft", "known_error": "In our tests on 74 crystals, 83 quadrupole couplings of various elements lay typically 10% from the measured ones, and within 25% four times in five, though small ones can be far off."}, "notes": ["The gradients are for atoms at rest. Vzz is the tensor's principal value of largest size. A coupling is the size of eQVzz/h, for the isotope's tabulated quadrupole moment Q (Stone, IAEA, INDC(NDS)-0833, 2021).", "Spin–orbit coupling is left out, which can move the gradients at and beside In and Sn. In our tests it moved some heavy elements' by next to nothing, and Bi's in Bi₂Se₃ by over half.", "The remaining notes are on the crystal's structure and ground state.", "r²SCAN puts grey tin, the reference for Sn, about 0.1 eV per atom too far below white tin, the metal (against the real difference in Mehl et al., arXiv:2010.07168). So a metal's formation energy can be about 0.1 eV too high for each Sn atom, as our fit to measured intermetallics also finds, with a wide scatter. That changes its energy above the hull only where elemental Sn is a competing phase."], "caution": "Some of these results are doubtful; see the notes after them.", "structure": {"cell": {"a": 3.345, "c": 9.069}, "sites": [["Mg", "1a", 0, 0, 0], ["In", "1b", 0, 0, 0.5], ["Sn", "2h", 0.5, 0.5, 0.2281]], "relaxed_in": "r²SCAN", "starting_structure": "a calculated one from the Alexandria database"}, "values": {"sites": {"Mg": {"Vzz_1e21_V_per_m2": 0.01}, "In": {"Vzz_1e21_V_per_m2": 0.7, "asymmetry": 0.0, "Vzz_axis": "along c", "isotope": "115In", "quadrupole_coupling_size_MHz": 13.1, "highest_NQR_line_MHz": 2.19}, "Sn": {"Vzz_1e21_V_per_m2": -4.9, "asymmetry": 0.0}}}, "ground_state": {"method": "r²SCAN", "program": "dft", "energy_above_hull_meV_per_atom": 114, "magnetic_order": "none"}, "notes_on_the_results": {"notes": ["By Löwdin's projections, In's p orbital along the axis of Vzz holds 0.50 electrons, and the two across it 0.52 each on average. These counts move charge from anions to cations, so they compare only between sites with like neighbours, and to about 0.03 electron. In our tests an imbalance of under 0.2 electron followed the gradient poorly.", "At Mg and Sn, a coarser mesh of k-points may change the gradient by up to a quarter, or by 0.04 × 10²¹ V/m² where it is small.", "At Mg the asymmetry comes out as 0.02, and 25Mg's coupling and highest NQR line as 0.033 and 0.01 MHz. Only Vzz is given as a value, and it shows only that the gradient is near zero, since in a metal so small a one may be mostly the k-mesh's noise.", "The remaining notes are on the crystal's structure and ground state.", "The crystal's relaxation began in space group Cmmm with 4 atoms in the primitive cell, and ended within 0.03 Å of the higher symmetry of space group P4/mmm."]}, "run_times": {"this_property": ["r²SCAN single point with electric field gradients, 2 runs (4 atoms): 11 s (4,032 k-points) and 21 s (10,000 k-points) on 16 vCPUs (AMD EPYC).", "r²SCAN single point (4 atoms, 2,000 k-points): 34 s on 4 vCPUs (AMD EPYC).", "Together these used 11 vCPU-minutes."]}}